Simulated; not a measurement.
{"formula": "Ni20Ga3B6", "space_group": "Fm-3m", "property": "orbital make-up of the electronic states", "method": {"name": "r²SCAN, with Löwdin's projections of the states", "program": "our DFT code", "known_error": "In our tests on 61 crystals, our DFT code and VASP agreed within 0.05 eV on a centre and 1 point on a share nine times in ten, but another choice of orbitals often changes a share by 10 to 60% of itself, and typically moves a centre by 0.1 eV, or by 0.3 for an early metal's d and 0.7 for a metal's p."}, "notes": ["Our DFT code projects the states on free atoms' orbitals, made orthogonal by Löwdin's method, and our own script averages over energy, so counts and shares are approximate.", "A shell's centre is the mean energy of the middle 80% of its filled states, over all its element's atoms, and its marks are the means around their 10% and 90% points. Its count includes its share of the bonds, so a formally empty shell has one too.", "Energies are from the Fermi level, and states are counted down to −12 eV, or −17 for Ga 4s, Ga 4p and B 2p. A shell may have gaps between its marks, so its centre is a mean and needn't be a level. Weight in a distant band can pull a mark far out, and the centre too.", "Densities of states are of both spins, and are converged to about 5%, except beside narrow peaks and in dips. Those at the Fermi level are averaged over about 0.1 eV, so beside a steep edge they take in its tail.", "The rest of the states lies in shells that aren't named, such as most elements' outer s, or in no orbital, as between the atoms. Most metals' empty p shells aren't projected on, so their neighbours' counts and shares take in part of that weight."], "structure": {"cell": {"a": 10.4}, "sites": [["Ni", "32f", 0.3822, 0.3822, 0.3822], ["Ni", "48h", 0, 0.1688, 0.1688], ["Ga", "4a", 0, 0, 0], ["Ga", "8c", 0.25, 0.25, 0.25], ["B", "24e", 0.2761, 0, 0]], "relaxed_in": "r²SCAN", "starting_structure": "a calculated one from the Materials Project"}, "values": {"filled_shells": {"Ni 3d": {"electrons_per_atom": 8.8, "centre_eV": -2.24, "lower_mark_eV": -4.4, "upper_mark_eV": -0.7}, "Ga 4s": {"electrons_per_atom": 1.2, "centre_eV": -7.69, "lower_mark_eV": -10.1, "upper_mark_eV": -4.0}, "Ga 4p": {"electrons_per_atom": 2.5, "centre_eV": -4.3, "lower_mark_eV": -8.1, "upper_mark_eV": -1.5}, "B 2p": {"electrons_per_atom": 2.8, "centre_eV": -4.86, "lower_mark_eV": -7.2, "upper_mark_eV": -2.3}}, "states_at_the_fermi_level_per_eV_per_atom": 0.44, "mean_states_per_eV_per_atom_in_ranges_from_the_fermi_level": {"−1.5 to 0 eV": 1.42, "−0.3 to 0 eV": 0.32, "0 to 0.3 eV": 0.53, "0 to 1.5 eV": 0.37}, "shares_at_the_fermi_level_percent": {"Ni 3d": 79, "B 2p": 8, "Ga 4p": 5, "Ga 4s": 1, "the rest": 8}, "states_at_the_fermi_level_per_eV_per_atom_of_its_element": {"Ni 3d": 0.5, "Ga 4s": 0.023, "Ga 4p": 0.21, "B 2p": 0.18}}, "ground_state": {"method": "r²SCAN", "program": "our DFT code", "energy_above_hull_meV_per_atom": 0, "magnetic_order": "none"}, "notes_on_the_results": {"notes": ["Within 1.5 eV of the Fermi level the density of states, per eV and atom and averaged over about 0.1 eV, is highest (2.37) at −1.20 eV. It stays above half of that from −2.18 to −0.43 eV, which reaches beyond those 1.5 eV. Within 1.5 eV of the Fermi level it is lowest (0.21) at +1.10 eV."]}, "run_times": {"this_property": ["Our DFT code, r²SCAN single point with density of states (29 atoms, 6×6×6 k-mesh, 11×11×11 k-mesh for the density of states): 34 s on 16 vCPUs (AMD EPYC)."]}}